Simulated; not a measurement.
{"what": "The passage of one Ti atom through monolayer 1H-MoS₂ with no defect, at 4% biaxial tension.", "series": ["Metals through monolayer 1H-MoS₂ with no defect, at 4% biaxial tension (the metal changes)", "Ti through monolayer 1H-MoS₂ with no defect, under biaxial tension (the strain changes)"], "method": "Plane-wave PAW DFT in our DFT code, with a smooth cutoff about 450 eV, Gaussian smearing of 0.01 eV, a dipole correction and a search for lower electronic states at each minimum and top. Structures, and every value that names no other method, are from r²SCAN+rVV10 on Γ alone, at its own lattice constant. The values of HSE06+rVV10, rev-vdW-DF2, RPBE are single points at those structures, and not their own minima or saddles. HSE06's rVV10 has our DFT code's own fitted damping. RPBE has no dispersion. Each value under energies includes the change that r²SCAN+rVV10 gave on a Γ-centred 3×3 k-mesh. The periodic cell is neutral, with one guest, and the sheet free-standing, with no substrate, metal film or field. Energies are static, with no zero-point or thermal terms, and with collinear spin and no spin–orbit coupling.", "search": "The learned potential PET-MAD-S 1.6 proposed the structures: it dropped the atom on up to ten spots of each face (or of one, where they're alike) and put it at 16 random places in the sheet, all within 2.5 Å of the cell's middle, and relaxed 8 ways through, of which 2 had their minima relaxed in DFT. The minima and tops given here were then relaxed in r²SCAN+rVV10, with every atom free and the cell fixed, the tops by a climbing elastic band. The atom was also dropped on any of the usual sites that those lacked in r²SCAN+rVV10 itself. The path is the lowest over all those hops, which may be joined through copies by symmetry. Hops that looked far lower than the highest weren't climbed. No path was tried on which the atom stays behind in place of one of the sheet's, so a lower route may exist. The landings and the path were chosen on the coarser k-mesh. In choosing the deepest minimum, two more within 0.15 eV of the lowest were also compared on the finer one.", "lab_check": "The barriers are unchecked, as we found no measured one for a metal's passage through a known opening. Against related measurements, mostly on supported sheets or bulk crystals, r²SCAN+rVV10 missed two of our marks. Taking a top under the free atom's energy plus 0.3 eV as passable, it gave 4 of 5 reported outcomes (3 of them inferred with DFT's help), but not the only one that was blocked, Au at bilayer silica. For K on graphene it gave a binding 46% (0.46 eV) stronger, and a height just over 7% lower, than those on graphite, against marks of 25% and 7%. It met our marks on 6 bond lengths in graphene's holes (1.2% off on average; 4 are EXAFS fits of N-doped carbon powders) and on adatoms' sites and magnetism (5 of 6 right, but not Co's site).", "known_errors": "The search can miss a lower path or minimum. A second one, with other random starts and twice the effort, moved 5 of 58 random cases' barriers by over 0.1 eV: one down by 0.4 eV (53%), and four up by 8 to 14%. Another learned potential led DFT to a barrier over 0.1 eV lower in 2 of 27 (by 4 to 5%), and to such a deeper minimum in 1 of 28 (by 7% of its binding). Cells about twice as large moved 10 barriers by 0.05 eV on average (1.5% of their mean, but 45% of the smallest), and their binding energies by up to 7%, though the cases that depend most on the k-mesh weren't among them. In 4 cases VASP, on the same structures, differed by up to 0.02 eV in the barrier (at most 8%) and up to 0.13 eV in the binding energy (29% of that one).", "definitions": "A minimum counts if the guest has pulled none of the sheet's atoms from its place, or else only where no other was found. A landing is the lowest such one that an atom dropped from that side relaxed into, which can lie within the sheet, or at which the proposed paths stopped at over 2.1 Å from the middle on that side, if the way from there has the same top. A barrier is the path's top over that landing, so it leaves out the energy to get away again afterwards. The binding energy is the free atom's and the empty sheet's, less that of the deepest minimum that counts, which needn't lie on the path. A height is over the sheet's middle plane, as that lies about the atom. The solid metal is hcp Ti.", "doubts": ["Some of these results are doubtful; see the notes after them."], "empty_sheet": {"cell": "Mo27S54", "unstrained_lattice_constant_A": 3.172, "faces_are_alike": true, "widest_straight_channel_radius_to_the_nuclei_A": 1.9, "cell_moment_muB": {"r²SCAN+rVV10": 0.0, "HSE06+rVV10": 0.0, "rev-vdW-DF2": 0.0, "RPBE": 0.0}, "highest_filled_and_lowest_empty_level_from_the_upper_vacuum_eV": {"r²SCAN+rVV10": [-5.91, -5.02], "HSE06+rVV10": [-6.21, -4.96]}}, "free_atom_moment_muB": {"r²SCAN+rVV10": 4.0, "HSE06+rVV10": 2.0, "rev-vdW-DF2": 3.47, "RPBE": 3.67}, "outcome": "In r²SCAN+rVV10 the cell's moment is 4 μB at the upper landing and 2 at the top, so the barrier assumes that the spin changes freely on the way. In its deepest minimum the guest has opened a bond of the sheet, and pushed one Mo 1.6 Å from its site. That minimum still counts, as each atom keeps at least half of its bonds.", "energies": {"barrier_from_above_eV": {"r²SCAN+rVV10": 0.89, "HSE06+rVV10": 0.76, "rev-vdW-DF2": 0.59, "RPBE": 0.85}, "binding_energy_eV": {"r²SCAN+rVV10": 3.08, "HSE06+rVV10": 3.64, "rev-vdW-DF2": 3.4, "RPBE": 2.45}, "top_over_the_free_atom_eV": {"r²SCAN+rVV10": -2.06, "HSE06+rVV10": -2.37, "rev-vdW-DF2": -2.32, "RPBE": -1.43}, "top_over_the_deepest_minimum_eV": {"r²SCAN+rVV10": 1.02, "HSE06+rVV10": 1.27, "rev-vdW-DF2": 1.07, "RPBE": 1.02}, "deepest_minimum_over_the_solid_metal_eV": {"r²SCAN+rVV10": 1.79}, "top_over_the_solid_metal_eV": {"r²SCAN+rVV10": 2.82}}, "agreement": {"barrier_from_above": "The 4 functionals span 0.30 eV (34% of r²SCAN+rVV10's value), and agree on the sign.", "binding_energy": "The 4 functionals span 1.19 eV (39% of r²SCAN+rVV10's value), and agree on the sign.", "top_over_the_free_atom": "The 4 functionals span 0.94 eV (46% of r²SCAN+rVV10's value), and agree on the sign."}, "rates": {"about": "log₁₀ of the passages a second of an atom at the upper landing, by Arrhenius's law with an assumed, and not calculated, attempt frequency of 10¹³ per second. It leaves out getting away on the far side, and the atom's leaving by easier ways.", "at_100_C": {"r²SCAN+rVV10": 1.0, "HSE06+rVV10": 2.7, "rev-vdW-DF2": 5.0, "RPBE": 1.5, "spread_in_decades": 4.1}, "at_400_C": {"r²SCAN+rVV10": 6.3, "HSE06+rVV10": 7.3, "rev-vdW-DF2": 8.6, "RPBE": 6.6, "spread_in_decades": 2.2}}, "landing_from_above": {"height_A": 2.92, "nearest_neighbours_A": {"S": [2.42, 2.42, 2.42], "Mo": [2.92]}, "guest_hirshfeld_moment_muB": 1.85, "guest_bader_charge_e": 1.32, "largest_move_of_a_sheet_atom_A": 0.05, "cell_moment_muB": {"r²SCAN+rVV10": 4.0, "HSE06+rVV10": 2.0, "rev-vdW-DF2": 2.0, "RPBE": 4.0}, "about_the_moments": "On the finer k-mesh r²SCAN+rVV10 gives the cell 3.56 μB, so these moments, and the splitting of any levels, come partly from the coarser one.", "highest_filled_and_lowest_empty_level_from_the_upper_vacuum_eV": {"r²SCAN+rVV10": [-4.43, -4.28], "HSE06+rVV10": [-4.58, -4.08]}}, "deepest_minimum": {"height_A": 0.0, "nearest_neighbours_A": {"S": [2.36, 2.36, 2.55, 2.55, 2.69, 2.69], "Mo": [2.51, 2.63, 2.75]}, "guest_hirshfeld_moment_muB": 0.08, "guest_bader_charge_e": 1.5, "sheet_bonds_opened": ["Mo–S from 2.44 to 4.19 Å", "Mo–S from 2.44 to 4.18 Å"], "sheet_bonds_made": ["Mo–S from 4.10 to 2.53 Å", "Mo–S from 4.10 to 2.53 Å"], "largest_move_of_a_sheet_atom_A": 1.59, "cell_moment_muB": {"r²SCAN+rVV10": 0.0, "HSE06+rVV10": 0.0, "rev-vdW-DF2": 0.0, "RPBE": 0.0}, "highest_filled_and_lowest_empty_level_from_the_upper_vacuum_eV": {"r²SCAN+rVV10": [-5.82, -5.28], "HSE06+rVV10": [-6.18, -5.12]}}, "top_of_the_path": {"height_A": 0.59, "nearest_neighbours_A": {"S": [2.29, 2.36, 2.42, 2.44], "Mo": [2.42, 2.45, 2.66]}, "guest_hirshfeld_moment_muB": 0.1, "guest_bader_charge_e": 1.46, "sheet_bonds_opened": ["Mo–S from 2.44 to 3.74 Å"], "largest_move_of_a_sheet_atom_A": 0.74, "cell_moment_muB": {"r²SCAN+rVV10": 2.0, "HSE06+rVV10": 2.0, "rev-vdW-DF2": 2.0, "RPBE": 2.0}, "highest_filled_and_lowest_empty_level_from_the_upper_vacuum_eV": {"r²SCAN+rVV10": [-5.77, -5.51], "HSE06+rVV10": [-6.15, -5.38]}, "energy_of_bending_the_sheet_alone_eV": 5.18}, "path": {"about": "From above to below, in r²SCAN+rVV10, without the finer mesh. Energies count from the landing from above, and the images' include the smearing's entropy.", "steps": [{"minimum_eV": 0.0, "height_A": 2.92, "nearest_neighbours_A": {"S": [2.42, 2.42, 2.42], "Mo": [2.92]}}, {"hop": "climbed", "top_eV": 0.49, "images_height_A": [2.92, 2.94, 2.96, 2.77, 2.51], "images_eV": [0.0, 0.22, 0.49, 0.35, 0.06], "images_cell_moment_muB": [4.0, 4.0, 4.0, 4.0, 4.0]}, {"minimum_eV": 0.06, "height_A": 2.51, "nearest_neighbours_A": {"S": [2.27, 2.28, 2.28], "Mo": [3.16, 3.16, 3.16]}}, {"hop": "climbed", "top_eV": 0.46, "images_height_A": [2.51, 2.32, 1.88, 1.48, 1.18], "images_eV": [0.06, 0.32, 0.46, 0.37, 0.24], "images_cell_moment_muB": [4.0, 2.0, 0.0, 0.0, 0.0]}, {"minimum_eV": 0.24, "height_A": 1.18, "nearest_neighbours_A": {"S": [2.22, 2.42, 2.43, 2.55], "Mo": [2.43, 2.56, 3.01]}}, {"hop": "climbed", "top_eV": 1.06, "images_height_A": [1.18, 0.59, 0.12, 0.03, 0.11, 0.0], "images_eV": [0.24, 1.06, 0.37, 0.29, 0.99, 0.04], "images_cell_moment_muB": [0.0, 2.0, 0.0, 0.0, 0.0, 0.0], "its_dips_relaxed": [{"minimum_eV": 0.15, "height_A": 0.0, "nearest_neighbours_A": {"Mo": [2.38, 2.38, 2.38], "S": [2.45, 2.45, 2.45, 2.45, 2.45, 2.45]}}]}, {"minimum_eV": 0.04, "height_A": 0.0, "nearest_neighbours_A": {"S": [2.36, 2.36, 2.55, 2.55, 2.69, 2.69], "Mo": [2.51, 2.63, 2.75]}}, {"hop": "a copy of another by symmetry", "top_eV": 1.06, "images_height_A": [-0.0, -0.11, -0.03, -0.12, -0.59, -1.18], "images_eV": [0.04, 0.99, 0.29, 0.37, 1.06, 0.24], "images_cell_moment_muB": [0.0, 0.0, 0.0, 0.0, 2.0, 0.0], "its_dips_relaxed": [{"minimum_eV": 0.15, "height_A": -0.0, "nearest_neighbours_A": {"Mo": [2.38, 2.38, 2.38], "S": [2.45, 2.45, 2.45, 2.45, 2.45, 2.45]}}]}, {"minimum_eV": 0.24, "height_A": -1.17, "nearest_neighbours_A": {"S": [2.22, 2.42, 2.43, 2.54], "Mo": [2.43, 2.56, 3.01]}}, {"hop": "a copy of another by symmetry", "top_eV": 0.46, "images_height_A": [-1.18, -1.48, -1.88, -2.32, -2.51], "images_eV": [0.24, 0.37, 0.46, 0.32, 0.06], "images_cell_moment_muB": [0.0, 0.0, 0.0, 2.0, 4.0]}, {"minimum_eV": 0.06, "height_A": -2.51, "nearest_neighbours_A": {"S": [2.27, 2.28, 2.28], "Mo": [3.16, 3.16, 3.16]}}, {"hop": "a copy of another by symmetry", "top_eV": 0.49, "images_height_A": [-2.51, -2.77, -2.96, -2.94, -2.92], "images_eV": [0.06, 0.35, 0.49, 0.22, 0.0], "images_cell_moment_muB": [4.0, 4.0, 4.0, 4.0, 4.0]}, {"minimum_eV": 0.0, "height_A": -2.92, "nearest_neighbours_A": {"S": [2.42, 2.42, 2.42], "Mo": [2.92]}}], "higher_paths_tops_eV": [1.21]}, "structures": {"about": "Cartesian positions in Å, from r²SCAN+rVV10, of the guest and of 24 of the sheet's atoms about its way.", "cell": [[14.847, 8.572, 0.0], [-14.847, 8.572, 0.0], [0.0, 0.0, 17.0]], "empty": ["Mo 4.95 -0.95 0.00", "Mo 3.30 1.90 0.00", "Mo 0.00 1.90 0.00", "S 1.65 0.95 1.52", "S 1.65 0.95 -1.52", "S 0.00 3.81 1.52", "S 0.00 3.81 -1.52", "S -1.65 -4.76 1.52", "S -1.65 -4.76 -1.52", "Mo 0.00 -3.81 0.00", "S 1.65 -4.76 1.52", "S 1.65 -4.76 -1.52", "Mo -1.65 -0.95 0.00", "S 0.00 -1.90 1.52", "S 0.00 -1.90 -1.52", "Mo 3.30 -3.81 0.00", "Mo 1.65 -0.95 0.00", "S 3.30 -1.91 1.52", "S 3.30 -1.91 -1.52", "S -3.30 -1.90 1.52", "S -3.30 -1.90 -1.52", "Mo -3.30 1.91 0.00", "S -1.65 0.95 1.52", "S -1.65 0.95 -1.52"], "landing_from_above": ["Ti 1.65 -0.95 2.93", "Mo 4.99 -0.93 0.01", "Mo 3.34 1.93 0.01", "Mo -0.04 1.93 0.01", "S 1.65 1.00 1.50", "S 1.65 0.97 -1.48", "S -0.01 3.84 1.51", "S -0.01 3.82 -1.51", "S -1.67 -4.79 1.51", "S -1.65 -4.78 -1.51", "Mo 0.00 -3.86 0.01", "S 1.65 -4.80 1.52", "S 1.65 -4.78 -1.51", "Mo -1.70 -0.93 0.01", "S -0.04 -1.93 1.50", "S -0.02 -1.91 -1.48", "Mo 3.30 -3.86 0.01", "Mo 1.65 -0.95 0.02", "S 3.34 -1.92 1.50", "S 3.31 -1.92 -1.48", "S -3.33 -1.91 1.51", "S -3.31 -1.90 -1.51", "Mo -3.31 1.91 0.00", "S -1.68 0.97 1.52", "S -1.67 0.96 -1.51"], "deepest_minimum": ["Ti 0.31 -0.40 0.00", "Mo 5.36 -1.24 0.00", "Mo 3.24 2.30 0.00", "Mo 0.01 2.21 0.00", "S 1.65 1.14 1.53", "S 1.65 1.14 -1.53", "S 0.00 4.00 1.57", "S 0.00 4.00 -1.57", "S -1.77 -4.81 1.51", "S -1.77 -4.81 -1.51", "Mo -0.14 -3.85 0.00", "S 1.62 -4.68 1.50", "S 1.62 -4.68 -1.50", "Mo -2.07 -1.18 0.00", "S -0.37 -2.03 1.57", "S -0.37 -2.03 -1.58", "Mo 3.38 -3.83 0.00", "Mo 3.06 -0.23 0.00", "S 3.61 -1.98 1.55", "S 3.61 -1.98 -1.55", "S -3.59 -2.06 1.59", "S -3.59 -2.06 -1.59", "Mo -3.26 1.84 0.00", "S -1.57 0.87 1.45", "S -1.57 0.87 -1.45"], "top_of_the_path": ["Ti 0.12 -0.33 0.76", "Mo 5.15 -1.02 -0.11", "Mo 3.37 1.98 -0.02", "Mo 0.01 2.25 0.12", "S 1.79 1.11 1.61", "S 1.62 1.09 -1.39", "S 0.02 4.06 1.62", "S 0.00 3.95 -1.52", "S -1.78 -4.88 1.56", "S -1.66 -4.74 -1.45", "Mo -0.07 -3.87 0.17", "S 1.69 -4.75 1.56", "S 1.59 -4.70 -1.45", "Mo -2.10 -1.18 0.17", "S -0.55 -2.18 1.93", "S 0.02 -1.85 -1.16", "Mo 3.38 -3.81 -0.02", "Mo 2.30 -0.91 -0.14", "S 3.58 -1.94 1.50", "S 3.57 -2.05 -1.73", "S -3.68 -2.06 1.64", "S -3.48 -2.01 -1.55", "Mo -3.31 1.89 0.08", "S -1.70 0.98 1.67", "S -1.57 0.86 -1.24"]}, "notes_on_the_results": {"doubts": ["The finer k-mesh moved r²SCAN+rVV10's barrier from 1.06 to 0.89 eV, so it probably depends on the cell's size too. On that mesh the guest leaves a band partly filled, which at this coverage costs an energy that a lone atom wouldn't pay."]}, "run_times": ["relaxation with r²SCAN+rVV10 in our DFT code (3 atoms): 6 s on 8 vCPUs (AMD EPYC).", "starting structures, relaxed by the learned potential PET-MAD-S 1.6 (81 atoms): 59 s on 4 vCPUs (AMD EPYC).", "r²SCAN+rVV10 relaxations in our DFT code, with searches for lower electronic states, 17 runs (81 to 82 atoms): 165 to 1,893 s each on 16 vCPUs (AMD EPYC, AMD EPYC 9755, Intel Xeon, Intel Xeon Platinum 8375C).", "a search for resting places and paths, by the learned potential PET-MAD-S 1.6 (82 atoms): 1,306 s on 8 vCPUs (AMD EPYC).", "r²SCAN+rVV10 climbing elastic band in our DFT code, with a search for lower electronic states at its top, 9 runs (82 atoms): 857 to 4,375 s each on 16 vCPUs (AMD EPYC, Intel Xeon).", "single points in our DFT code, with searches for lower electronic states, by r²SCAN+rVV10, rev-vdW-DF2, RPBE, 6 runs (1 to 82 atoms): 459 to 1,756 s each on 16 vCPUs (AMD EPYC, AMD EPYC 9755, Intel Xeon).", "HSE06+rVV10 single point in our DFT code, started from r²SCAN+rVV10's, with searches for lower electronic states, 4 runs (1 to 82 atoms): 15 to 51 s each on one H100.", "single points in our DFT code, with searches for lower electronic states, by r²SCAN+rVV10 (81 atoms): 381 s on 16 vCPUs (AMD EPYC).", "r²SCAN+rVV10 single points of the free atom in our DFT code, from 2 starts of its spin, with searches for lower electronic states (1 atoms): 104 s on 8 vCPUs (AMD EPYC).", "rev-vdW-DF2 single points of the free atom in our DFT code, from 2 starts of its spin, with searches for lower electronic states (1 atoms): 72 s on 8 vCPUs (AMD EPYC).", "RPBE single points of the free atom in our DFT code, from 2 starts of its spin, with searches for lower electronic states (1 atoms): 42 s on 8 vCPUs (AMD EPYC).", "HSE06+rVV10 single points of the free atom in our DFT code, from 2 starts of its spin, with searches for lower electronic states (1 atoms): 213 s on 8 vCPUs (AMD EPYC).", "HSE06+rVV10 single point in our DFT code, started from r²SCAN+rVV10's, with searches for lower electronic states (81 atoms): 32 s on one H200.", "r²SCAN+rVV10 relaxation of the solid metal in our DFT code (2 atoms): 10 s on 8 vCPUs (AMD EPYC)."]}